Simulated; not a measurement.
{"formula": "Na3AsF6", "space_group": "P2_1/c", "property": "relaxed structure and formation energy", "method": {"name": "r²SCAN", "program": "dft", "known_error": "On oxides and halides in our tests, it missed measured formation enthalpies by 0.07 eV per atom and volumes by 1% on average. Its competing phases and elements may have used any of our builds. Put on one zero, their energies agreed within 0.13 meV per atom in nine of ten, but about one magnetic run in fifty ended in another state."}, "notes": ["A learned potential took the relaxation's first steps, and DFT finished it. No distortion of lower symmetry was looked for, except any that an order of spins or orbitals brings, so the crystal may be unstable against one.", "The hull is built from a list of measured and predicted phases of these elements, in the same method. Most of those were relaxed by a learned potential and then loosely by DFT, which in a few left the potential's cell as it was.", "A label such as Na1 counts that element's sites, in the structure's order.", "The formation energy is relative to bcc Na, black As (not its usual form) and F₂ molecules.", "The gap of a halide in r²SCAN is typically 25 to 35% too narrow, by our tests."], "values": {"formation_energy_eV_per_atom": -2.621, "energy_above_hull_meV_per_atom": 69, "cohesive_energy_eV_per_atom": 3.76, "band_gap_eV": 4.99, "gap_is_direct": false, "least_direct_gap_eV": 5.03, "density_g_per_cm3": 3.26, "volume_Å3_per_atom": 13.12, "magnetic_order": "none", "dimensions_of_bonding": 3, "is_polar": false, "nearest_neighbours_Å": {"As–F": 2.04, "Na–F": 2.21}, "neighbours": {"Na1": "6 F (2 at 2.21, 2 at 2.27 and 2 at 2.32 Å) [NaF₆ octahedron, angles 83 to 97°]", "Na2": "8 F (7 at 2.29 to 2.77 and 1 at 3.11 Å) [1 more F at 3.49 Å]", "As": "6 F (2 at 2.04, 2 at 2.06 and 2 at 2.07 Å) [AsF₆ octahedron]", "F1": "1 As at 2.04 Å and 4 Na (2 at 2.21 to 2.29 and 2 at 2.69 to 2.77 Å)", "F2": "1 As at 2.06 Å and 4 Na (3 at 2.27 to 2.52 and 1 at 3.11 Å)", "F3": "1 As at 2.07 Å and 3 Na (1 at 2.29 and 2 at 2.32 Å)"}, "shortest_distances_of_other_pairs_Å": {"Na–Na": 3.21, "Na–As": 3.31}, "lowest_mixture_of_other_formulas": [{"formula": "NaAsF4", "space_group": "P2_1/c", "share_of_atoms": 0.6, "formation_energy_eV_per_atom": -2.515, "structure_is_by_analogy": true}, {"formula": "NaF", "space_group": "Fm-3m", "share_of_atoms": 0.4, "formation_energy_eV_per_atom": -2.951, "structure_is_from": "the Materials Project"}], "energy_above_that_mixture_meV_per_atom": 69}, "structure": {"cell": {"a": 5.561, "b": 5.836, "c": 9.725, "beta": 123.74}, "sites": [["Na", "2a", 0, 0, 0], ["Na", "4e", 0.22, 0.063, 0.7406], ["As", "2d", 0.5, 0, 0.5], ["F", "4e", 0.1411, 0.1808, 0.4421], ["F", "4e", 0.2433, 0.7111, 0.4185], ["F", "4e", 0.3982, 0.07, 0.2652]], "relaxed_in": "r²SCAN", "before_relaxation": {"source": "a calculated one from the Alexandria database", "space_group": "P2_1/c", "cell": {"a": 5.675, "b": 5.913, "c": 9.977, "beta": 123.95}, "sites": [["Na", "2a", 0, 0, 0], ["Na", "4e", 0.2237, 0.058, 0.7413], ["As", "2d", 0.5, 0, 0.5], ["F", "4e", 0.1447, 0.1806, 0.4427], ["F", "4e", 0.2458, 0.7122, 0.4195], ["F", "4e", 0.3979, 0.0697, 0.2683]]}}, "notes_on_the_results": {"notes": ["Through its 6 F, Na1 shares faces with 2 Na, edges with 4 Na, and corners with 2 Na (Na–F–Na 116°) and 6 As. Through its 8 F, Na2 shares faces with 1 Na and 1 As, edges with 6 Na and 2 As, and corners with 7 Na and 1 As. Through its 6 F, As shares faces with 2 Na, edges with 4 Na, and corners with 8 Na.", "Learned potentials relaxed some other structures of this formula and put them higher, and DFT didn't calculate them. The nearest is in space group Fm-3m, and is estimated to lie about 125 meV per atom higher.", "The relaxed crystal is itself among the listed phases, one from Alexandria.", "No moments survive from a start with parallel spins.", "The band gap is indirect, from the zone-boundary point k = (0.5, 0.5, 0) to the zone-boundary point k = (0, 0.5, 0.5). The least direct gap lies at the zone-boundary point k = (0, 0.5, 0.5). Here k is in the reciprocal axes of the conventional cell."]}, "run_times": {"relaxation_and_ground_state": ["The learned potential PET-MAD, first guess at the structure, which DFT may not use (20 atoms): 11 s on 4 vCPUs (AMD EPYC).", "r²SCAN single point (20 atoms, 36 k-points, spin-polarised): 27 s on 4 vCPUs (Intel Xeon).", "r²SCAN single point (20 atoms, 150 k-points): 8 s on 16 vCPUs (Intel Xeon).", "r²SCAN relaxation (20 atoms, 36 k-points, 4 steps): 14 s on 16 vCPUs (Intel Xeon).", "r²SCAN single point with band energies (20 atoms, 36 k-points, bands at 97 k-points): 12 s on 16 vCPUs (Intel Xeon).", "r²SCAN single point with band energies (20 atoms, 36 k-points, bands at 30 k-points): 22 s on 4 vCPUs (Intel Xeon).", "Together these used 13 vCPU-minutes."]}}